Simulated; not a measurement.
{"formula": "AlSbO3", "space_group": "R-3", "property": "band gap", "method": {"name": "HSE06, without phonons or spin–orbit coupling, but for the values that name the coupling", "program": "dft", "known_error": "In our tests on 31 oxides and halides of Zn, Cd, Ga, In, Ge, Sn or Sb, HSE06's gap was nearly always narrower than the measured one, by 0.55 eV on average."}, "notes": ["HSE06's band edges were sought on its k-mesh, at points where the ground state's bands lie at or near their edges, and where its own levels pointed to a narrower gap. So a place that symmetry doesn't fix is usually taken from those bands, and is only rough.", "The change that spin–orbit coupling makes to the gap is from HSE06 made self-consistent with it.", "Coordinates of k are in the reciprocal axes of the conventional cell."], "caution": "The crystal's structure or ground state is in some doubt; see the notes after the results.", "structure": {"cell": {"a": 4.869, "c": 20.296}, "sites": [["Al", "6c", 0, 0, 0.1667], ["Sb", "6c", 0, 0, 0.4013], ["O", "18f", 0.0003, 0.3528, 0.5511]], "relaxed_in": "r²SCAN+rVV10", "starting_structure": "a calculated one from the Alexandria database"}, "values": {"band_gap_eV": 3.83, "gap_type": "indirect", "valence_top_at": "Γ", "conduction_bottom_at": "near k = (0.32, 0.27, 0.29)", "least_direct_gap_eV": 4.73, "least_direct_gap_at": "near k = (0.31, 0.29, 0.67)", "band_gap_with_spin_orbit_eV": 3.82, "least_direct_gap_with_spin_orbit_eV": 4.73}, "ground_state": {"method": "r²SCAN+rVV10", "program": "dft", "energy_above_hull_meV_per_atom": 1, "band_gap_eV": 3.08, "band_gap_with_spin_orbit_eV": 3.08, "magnetic_order": "none"}, "notes_on_the_results": {"notes": ["The remaining notes are on the crystal's structure and ground state.", "Learned potentials relaxed some other structures of this formula and put them higher, and DFT didn't calculate them, so one may still be lower."]}, "run_times": {"this_property": ["HSE06 single point with band energies, 2 runs (10 atoms): 7 s (32 k-points, bands at 2 k-points) and 9 s (49 k-points, bands at 3 k-points) on 16 vCPUs (AMD EPYC).", "HSE06+SOC single point with band energies (10 atoms, 32 k-points, bands at 2 k-points): 41 s on 16 vCPUs (AMD EPYC).", "Together these used 15 vCPU-minutes."]}}